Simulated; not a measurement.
{"reaction": "[Hg(H₂O)₆]²⁺ + NH₂OH ⇌ [Hg(NH₂OH)(H₂O)₅]²⁺ + H₂O", "what": "Binding of NH₂OH, to give Hg(II) with 1 × hydroxylamine, at a net charge of +2", "ligand": {"name": "hydroxylamine", "as_a_neutral_molecule": "NH₂OH", "SMILES_without_its_movable_protons,_and_with_its_donors_numbered": "[NH2:1][O-:2]"}, "about": "An equilibrium in water at 25 °C and infinite dilution, of the sort that decides what wet etches, cleans and polishes dissolve and keep in solution. A complex here has one central atom, and is given in its lowest form found, with whatever number of bound waters that has. Ions and ligands are crossed to fill series, so many of these species would really precipitate, polymerise or react further, or form too slowly to be seen, and none of that is considered.", "series": ["Binding of NH₂OH, to give M(II) with 1 × hydroxylamine, at a net charge of +2", "Binding of L, with a charge of 0, to give Hg(II) with 1 × L, at a net charge of +2", "Binding of NH₂OH, to give Hg(II) with n × hydroxylamine, at a net charge of +2"], "method": {"solvent": "There are two models of the water, both inside a continuum. The fuller one gives each solute 12 explicit outer waters, beyond any that are bound to its centre. The other has no outer waters. The continuum has no hydrogen bonds, and hydrates small or highly charged ions too weakly, so without outer waters a reaction that neutralises charge is often too favourable by many powers of ten.", "structures": "The learned potential OrbMol-v2, with a cheap continuum and corrections from DFT, searched the number of bound waters, the donors, the protons' places, the shape and the conformation. The lowest forms were then relaxed in B3LYP-D4 by PySCF, in C-PCM water with SMD's radii, with def2-SVP on H to F, def2-TZVP on heavier atoms (less the main groups' f functions), and diffuse functions on N, chalcogens and halogens. They were ranked by their free energy in ωB97M-V, the main method, less 8 kJ/mol for each bound water, which is our estimate of its gain from outer waters. The lowest was given outer waters, as were any close second and any likely form with one or two more bound waters, which may last only among outer ones. The lowest of those was then taken, by that method and the potential's vibrations, or by DFT's own where those were in doubt. It's used in every method. The model with no outer waters uses the form from which that cluster was begun, which needn't be its own lowest. Except under its clusters, a species is described below as it is with no outer waters.", "outer_waters": "The learned potential searched about 250 arrangements of the outer waters on that form, and B3LYP-D4 relaxed the whole of the likeliest cluster in which the solute keeps its protons and ligands. Its vibrations are from one-sided differences of DFT's forces, less the potential's estimate of their anharmonic error. A solute X has the chemical potential of X(H₂O)₁₂, less that of (H₂O)₁₂ at a twelfth of the liquid's concentration. One minimum so stands for the liquid's many arrangements. Bound waters may come off as it relaxes, which leaves more than 12 outer ones, and those further ones are subtracted at water's own chemical potential. The solute's conformation isn't searched again among the waters, so it may keep an inner hydrogen bond that they would really open. A free ligand, or an ion with only water's ligands, usually has the mean of two or three independent searches. Any CCSD(T) value with outer waters is ωB97M-V's, plus what CCSD(T) changes in the reaction without them, in which each proton is for this counted as H₃O⁺ less H₂O. There is none if a species has another form among the waters.", "free_energies": "All methods share the terms for nuclear motion: a rigid rotor with B3LYP-D4's unscaled harmonic vibrations, from differences of its forces, with Grimme's free-rotor entropy for modes under about 100 cm⁻¹. Small imaginary wavenumbers, which waters' nearly free turns often give, count as real. The terms include the spin's multiplicity and the symmetry number, which for a complex and its clusters is that of its donors on the nearest ideal polyhedron, halved if it's chiral and its ligand isn't. A linear complex has the whole molecule's, if that is larger. Other forms, conformers and orbital degeneracy aren't counted. Solutes are at 1 mol/L, and water is the pure liquid.", "energies": "Final energies are single points by PySCF, in the def2-TZVPD basis with density fitting, in SMD's continuum of water at 25 °C, with SMD18's radii for Br and I and at least 2 Å for each metal. Elements past Kr have def2's scalar-relativistic core potentials, and there is no other relativity, no spin–orbit coupling and no counterpoise correction. The second continuum is C-PCM, with 1.2 times the van der Waals radii (1.32 Å for H, and at least 2.4 Å for metals) and no surface tensions. The values in a vacuum are on the same structures. There most ions with two or more negative charges don't bind their last electrons, which only the basis holds in. CCSD(T) is a composite estimate of its basis limit in a vacuum, with ωB97M-V's solvation energy added: Hartree–Fock in quadruple zeta, MP2's correlation extrapolated from triple and quadruple zeta (both by PySCF), and Psi4's DLPNO-CCSD(T) less its local MP2 in triple zeta, with its normal cut-offs, but for a tight one on pairs and looser ones on triples. The bases are jun-cc-pV(n+d)Z for H, B to F and Al to Cl, cc-pwCVnZ for the d block, and aug-cc-pwCVnZ less its highest diffuse shell for the heavier p block, with core potentials from Cu on. The d block's outer cores and the heavier p block's d shells are correlated, and other cores are frozen. On 14 small reactions of ours, the local approximation was 0.014 eV (0.6% of their mean size) from canonical CCSD(T) on average, and at most 0.04 eV (3%), and bound every complex a little too weakly.", "water": "With outer waters, a water molecule's chemical potential is the step from (H₂O)₁₂ to (H₂O)₁₃, by the means of about 16 searches of each. Without them, it's that of one molecule in the continuum, at 55.34 mol/L.", "properties": "Charges, spins and Wiberg's bond orders are of ωB97M-V's orbitals in SMD, in intrinsic atomic orbitals that are built on the free atoms' Hartree–Fock orbitals. The frontier levels are that calculation's too, where the lowest empty one is often a diffuse state, and the dipole is about the centre of mass.", "tests": "Of 464 species that were searched again with twice the starts, 13 came out over 14 kJ/mol lower with outer waters, which is 2.5 powers of ten in a constant, and 13 as much higher. The largest fall was 25 kJ/mol. Of 925 searches of outer waters on ions that had several, 1 ended over 25 kJ/mol above their middle one, or the lower of two. Such a stray is left out, but wouldn't be noticed in a complex with a ligand, which nearly always has only one. In 189 reactions with no outer waters, ωB97M-V/def2-QZVPPD was 2.9 kJ/mol from the main method on average (4.2% of their free energies' mean size). In 189 reactions with no outer waters, ωB97M-V by Psi4 was 0.9 kJ/mol from the main method on average (1.3% of their free energies' mean size).", "runs": "The runs below include those on rival forms, whose warnings needn't apply to the forms that are used."}, "results": [{"model": "with 12 outer waters", "equation": "[Hg(H₂O)₆]²⁺ + NH₂OH ⇌ [Hg(NH₂OH)(H₂O)₅]²⁺ + H₂O", "known_error": "Against 553 binding constants that were measured, or follow from measured constants, ωB97M-V's values with 12 outer waters were 2.5 powers of ten off on average (50% of their mean size), with a mean error of +1.8. The other methods' average misses were: PBE0-D3(BJ) 3.3, r²SCAN-D4 2.9, CCSD(T) 2.5 (on 131). Between like-charged cases that differ only in the ion or the ligand, the 2741 changes were off by 67% of their measured mean size, and 92% of the 1754 of a power of ten or more had the right sign. Within one oxidation state, the 2708 changes were off by 67% of their measured mean size, and 92% of the 1736 of a power of ten or more had the right sign. The check of ωB97M-V, whose marks were 2 powers of ten, 50% and 85%, was missed. For the 270 with a ligand that we class, like this one, as binding by one donor, the mean error was +0.3, with a standard deviation of 1.9. For the 78 with this case's charges, the mean error was +2.4, with a standard deviation of 1.8. For the 16 with this ion, the mean error was +0.4, with a standard deviation of 3.3. Too few have this ligand to give an error for those.", "scatter": "Independent searches of one solute's outer waters scatter by about 6 kJ/mol, which here is a standard deviation of about 1.4 in the value.", "log₁₀ K of binding": {"ωB97M-V": 5.7, "PBE0-D3(BJ)": 7.6, "r²SCAN-D4": 6.6, "CCSD(T)": 6.8}, "agreement": "The 4 methods agree in sign, and span 1.9, or 33% of ωB97M-V's value. They share the structures and the model of the water, whose errors aren't in that spread."}, {"model": "with no outer waters", "equation": "[Hg(H₂O)₆]²⁺ + NH₂OH ⇌ [Hg(NH₂OH)(H₂O)₅]²⁺ + H₂O", "known_error": "Against 553 binding constants that were measured, or follow from measured constants, ωB97M-V's values with no outer waters were 9.3 powers of ten off on average (185% of their mean size), with a mean error of +9.3. The other methods' average misses were: PBE0-D3(BJ) 10.0, r²SCAN-D4 10.1, LC-ωPBE-D3(BJ) 10.4, CCSD(T) 9.1 (on 188). Between like-charged cases that differ only in the ion or the ligand, the 2741 changes were off by 121% of their measured mean size, and 93% of the 1754 of a power of ten or more had the right sign. Within one oxidation state, the 2708 changes were off by 120% of their measured mean size, and 93% of the 1736 of a power of ten or more had the right sign. The check of ωB97M-V, whose marks were 2 powers of ten, 50% and 85%, was missed. For the 270 with a ligand that we class, like this one, as binding by one donor, the mean error was +6.9, with a standard deviation of 5.1. For the 78 with this case's charges, the mean error was +4.3, with a standard deviation of 3.5. For the 16 with this ion, the mean error was +5.6, with a standard deviation of 5.1. Too few have this ligand to give an error for those.", "log₁₀ K of binding": {"ωB97M-V": 5.5, "PBE0-D3(BJ)": 7.2, "r²SCAN-D4": 6.6, "LC-ωPBE-D3(BJ)": 6.6, "CCSD(T)": 6.6}, "agreement": "The 5 methods agree in sign, and span 1.7, or 31% of ωB97M-V's value. They share the structures and the model of the water, whose errors aren't in that spread.", "in_another_continuum": {"ωB97M-V in C-PCM": 6.0}}], "free_energy's_parts_kJ_per_mol": {"ωB97M-V energy in a vacuum": -59.3, "ωB97M-V SMD solvation": 13.1, "B3LYP-D4 nuclear motion, with spin and symmetry": 14.9, "total with no outer waters": -31.3, "ωB97M-V change to the model with outer waters": -1.4, "total with 12 outer waters": -32.7}, "species": [{"species": "[Hg(H₂O)₆]²⁺", "spin": "singlet", "coordination_number": 6, "shape": "octahedral", "bonds_to_the_centre": [{"donor": "H₂O", "B3LYP-D4_lengths_Å": [2.402, 2.407, 2.409, 2.412, 2.415, 2.415], "ωB97M-V_bond_orders": [0.13, 0.12, 0.12, 0.12, 0.12, 0.12]}], "ωB97M-V_charges_e": {"Hg": 1.53, "H₂O, on average": 0.08}, "most_positive_proton": {"on": "O", "ωB97M-V_charge_e": 0.434, "B3LYP-D4_bond_length_Å": 0.972}, "ωB97M-V_levels_eV": {"highest filled": -11.367, "lowest empty": -0.404}, "ωB97M-V_dipole_D": 6.81, "ωB97M-V_SMD_solvation_energy_kJ_per_mol": -915.9, "CCSD_T1_diagnostic": 0.012, "B3LYP-D4_zero_point_energy_kJ_per_mol": 376.8, "B3LYP-D4_symmetric_stretch_of_the_bonds_to_the_centre_cm⁻¹": 297, "symmetry_number": 24, "searched": {"relaxations by the learned potential": 264, "constitutions ranked by DFT": 12, "forms that DFT began to relax": 9}, "other_forms": [{"form": "[Hg(H₂O)₇]²⁺", "spin": "singlet", "shape": "capped octahedral", "donors": {"H₂O": 7}, "free_energy_above_it_with_no_outer_waters_kJ_per_mol": {"ωB97M-V": 3.3, "PBE0-D3(BJ)": 9.0, "r²SCAN-D4": 0.2, "LC-ωPBE-D3(BJ)": 9.9}}, {"form": "[Hg(H₂O)₅]²⁺", "spin": "singlet", "shape": "trigonal bipyramidal", "donors": {"H₂O": 5}, "free_energy_above_it_with_no_outer_waters_kJ_per_mol": {"ωB97M-V": 6.7, "PBE0-D3(BJ)": 5.3, "r²SCAN-D4": 10.8, "LC-ωPBE-D3(BJ)": 2.3}}], "forms_compared_with_outer_waters": {"about": "Each is from its own search, and as DFT left it. Their free energies are by ωB97M-V and the learned potential's vibrations, and are unsure by about 10 kJ/mol. ", "forms": [{"form": "[Hg(H₂O)₆]²⁺", "spin": "singlet", "shape": "octahedral", "donors": {"H₂O": 6}, "free_energy_kJ_per_mol": 0}, {"form": "[Hg(H₂O)₇]²⁺", "spin": "singlet", "shape": "capped octahedral", "donors": {"H₂O": 7}, "free_energy_kJ_per_mol": 2}]}, "its_clusters_with_outer_waters": [{"hydrogen_bonds_given_to_the_outer_waters": 11, "hydrogen_bonds_taken_from_them": 4, "ωB97M-V_charge_on_them_e": 0.54, "B3LYP-D4_bonds_to_the_centre_Å": {"H₂O": [2.386, 2.406, 2.412, 2.422, 2.432, 2.455]}, "ωB97M-V_chemical_potential_less_that_with_no_outer_waters_kJ_per_mol": -19.4}, {"hydrogen_bonds_given_to_the_outer_waters": 11, "hydrogen_bonds_taken_from_them": 3, "ωB97M-V_charge_on_them_e": 0.63, "B3LYP-D4_bonds_to_the_centre_Å": {"H₂O": [2.362, 2.407, 2.408, 2.448, 2.449, 2.476]}, "ωB97M-V_chemical_potential_less_that_with_no_outer_waters_kJ_per_mol": -22.4}]}, {"species": "NH₂OH", "spin": "singlet", "the_ligands'_movable_protons_are_on": {"O on N": 1}, "most_positive_proton": {"on": "O", "ωB97M-V_charge_e": 0.421, "B3LYP-D4_bond_length_Å": 0.969}, "ωB97M-V_most_negative_donor's_charge_e": -0.55, "ωB97M-V_levels_eV": {"highest filled": -10.035, "lowest empty": 1.509}, "ωB97M-V_dipole_D": 0.78, "ωB97M-V_SMD_solvation_energy_kJ_per_mol": -21.9, "CCSD_T1_diagnostic": 0.0104, "B3LYP-D4_zero_point_energy_kJ_per_mol": 104.1, "symmetry_number": 1, "searched": {"relaxations by the learned potential": 132, "constitutions ranked by DFT": 2, "forms that DFT began to relax": 3}, "its_clusters_with_outer_waters": [{"hydrogen_bonds_given_to_the_outer_waters": 2, "hydrogen_bonds_taken_from_them": 2, "ωB97M-V_charge_on_them_e": -0.06, "ωB97M-V_chemical_potential_less_that_with_no_outer_waters_kJ_per_mol": 6.5}, {"hydrogen_bonds_given_to_the_outer_waters": 2, "hydrogen_bonds_taken_from_them": 2, "ωB97M-V_charge_on_them_e": -0.05, "ωB97M-V_chemical_potential_less_that_with_no_outer_waters_kJ_per_mol": 9.8}, {"hydrogen_bonds_given_to_the_outer_waters": 1, "hydrogen_bonds_taken_from_them": 2, "ωB97M-V_charge_on_them_e": -0.06, "ωB97M-V_chemical_potential_less_that_with_no_outer_waters_kJ_per_mol": 15.2}]}, {"species": "[Hg(NH₂OH)(H₂O)₅]²⁺", "spin": "singlet", "coordination_number": 6, "shape": "distorted octahedral", "opposite_each_other": ["H₂O and H₂O", "H₂O and H₂O", "H₂O and amine N of NH₂OH"], "bonds_to_the_centre": [{"donor": "amine N of NH₂OH", "B3LYP-D4_lengths_Å": [2.235], "ωB97M-V_bond_orders": [0.32]}, {"donor": "H₂O", "B3LYP-D4_lengths_Å": [2.299, 2.456, 2.516, 2.535, 2.68], "ωB97M-V_bond_orders": [0.17, 0.1, 0.08, 0.07, 0.04]}], "ωB97M-V_charges_e": {"Hg": 1.47, "NH₂OH": 0.15, "H₂O, on average": 0.08}, "the_ligands'_movable_protons_are_on": {"O on N": 1}, "most_positive_proton": {"on": "O", "ωB97M-V_charge_e": 0.44, "B3LYP-D4_bond_length_Å": 0.973}, "ωB97M-V_levels_eV": {"highest filled": -10.716, "lowest empty": -0.246}, "ωB97M-V_dipole_D": 5.51, "ωB97M-V_SMD_solvation_energy_kJ_per_mol": -893.9, "CCSD_T1_diagnostic": 0.0124, "B3LYP-D4_zero_point_energy_kJ_per_mol": 425.2, "symmetry_number": 4, "searched": {"relaxations by the learned potential": 176, "constitutions ranked by DFT": 20, "forms that DFT began to relax": 9}, "other_forms": [{"form": "[Hg(NH₂OH)(H₂O)₄]²⁺", "spin": "singlet", "shape": "trigonal bipyramidal", "donors": {"amine N of NH₂OH": 1, "H₂O": 4}, "the_ligands'_movable_protons_are_on": {"O on N": 1}, "free_energy_above_it_with_no_outer_waters_kJ_per_mol": {"ωB97M-V": 4.3, "PBE0-D3(BJ)": 6.4, "r²SCAN-D4": 10.5, "LC-ωPBE-D3(BJ)": 2.1}}, {"form": "[Hg(NH₂OH)(H₂O)₃]²⁺", "spin": "singlet", "shape": "tetrahedral", "donors": {"amine N of NH₂OH": 1, "H₂O": 3}, "the_ligands'_movable_protons_are_on": {"O on N": 1}, "free_energy_above_it_with_no_outer_waters_kJ_per_mol": {"ωB97M-V": 5.2, "PBE0-D3(BJ)": 5.2, "r²SCAN-D4": 14.2, "LC-ωPBE-D3(BJ)": -2.1}}], "B3LYP-D4_harmonic_wavenumbers_cm⁻¹": "67i 8i 19 27 37 42 44 53 60 68 75 77 83 110 146 187 199 214 238 255 282 288 303 392 396 422 423 439 442 494 523 618 627 715 1024 1225 1322 1520 1572 1572 1573 1575 1576 1612 3344 3440 3514 3726 3742 3748 3751 3759 3802 3821 3826 3829 3842", "B3LYP-D4_atoms_Å": "Hg 0.000 0.000 0.000; N -0.336 2.093 0.709; O 0.374 3.097 0.023; H -0.068 2.156 1.698; H -1.337 2.313 0.647; O -0.965 -1.623 1.570; O 0.617 -1.865 -1.193; O 2.367 -0.210 0.885; O 1.231 1.440 -1.896; O -2.038 -0.063 -1.473; H 0.031 -2.612 -0.984; H 2.783 0.666 0.827; H -0.249 -2.125 1.994; H -2.711 -0.623 -1.051; H 2.173 1.248 -2.025; H 0.754 2.649 -0.775; H 2.333 -0.400 1.837; H 0.826 1.396 -2.777; H -1.813 -0.531 -2.294; H -1.407 -1.158 2.300; H 1.507 -2.154 -0.924", "forms_compared_with_outer_waters": {"about": "Each is from its own search, and as DFT left it. Their free energies are by ωB97M-V and the learned potential's vibrations, and are unsure by about 10 kJ/mol. ", "forms": [{"form": "[Hg(NH₂OH)(H₂O)₅]²⁺", "spin": "singlet", "shape": "octahedral", "donors": {"amine N of NH₂OH": 1, "H₂O": 5}, "the_ligands'_movable_protons_are_on": {"O on N": 1}, "free_energy_kJ_per_mol": 0}, {"form": "[Hg(NH₂OH)(H₂O)₃]²⁺", "spin": "singlet", "shape": "seesaw", "donors": {"amine N of NH₂OH": 1, "H₂O": 3}, "the_ligands'_movable_protons_are_on": {"O on N": 1}, "free_energy_kJ_per_mol": 3}]}, "its_clusters_with_outer_waters": [{"hydrogen_bonds_given_to_the_outer_waters": 11, "hydrogen_bonds_taken_from_them": 4, "ωB97M-V_charge_on_them_e": 0.53, "B3LYP-D4_bonds_to_the_centre_Å": {"amine N of NH₂OH": [2.242], "H₂O": [2.26, 2.532, 2.566, 2.571, 2.631]}, "ωB97M-V_chemical_potential_less_that_with_no_outer_waters_kJ_per_mol": -20.8}], "the_first_cluster's_B3LYP-D4_atoms_Å": "Hg 0.000 0.000 0.000; N -0.704 2.125 0.117; O 0.015 3.016 -0.711; H -0.634 2.492 1.083; H -1.689 2.161 -0.168; O -1.118 -1.064 2.049; O 0.706 -2.059 -0.606; O 1.840 0.048 1.739; O 1.258 1.143 -2.008; O -2.145 -0.383 -1.365; H 0.555 -2.644 0.187; H 2.493 0.774 1.540; H -0.603 -1.899 2.113; H -2.740 -0.753 -0.669; H 2.218 0.947 -1.872; H 0.533 2.421 -1.332; H 1.322 0.331 2.534; H 0.958 0.669 -2.827; H -1.894 -1.138 -1.939; H -0.774 -0.463 2.754; H 1.697 -2.055 -0.734; O 3.643 1.914 1.054; H 3.113 2.738 0.964; H 3.781 1.571 0.143; O 0.391 -0.209 -4.184; H -0.286 0.284 -4.671; H -0.078 -0.996 -3.814; O 1.906 4.084 1.030; H 2.188 4.997 0.868; H 1.291 3.856 0.296; O 3.020 -2.332 2.003; H 3.663 -2.384 2.725; H 2.645 -1.408 2.021; O -0.116 3.301 2.745; H -0.650 4.026 3.103; H 0.663 3.720 2.312; O -3.545 -1.323 0.810; H -4.210 -0.710 1.157; H -2.754 -1.207 1.387; O 0.485 -3.310 1.759; H 1.427 -3.144 2.008; H 0.311 -4.249 1.920; O -0.814 -2.309 -2.877; H -1.002 -3.192 -3.226; H -0.221 -2.431 -2.100; O 3.831 0.564 -1.376; H 3.786 -0.397 -1.147; H 4.547 0.654 -2.023; O 3.385 -2.042 -0.676; H 3.467 -2.240 0.290; H 3.834 -2.764 -1.142; O 0.100 0.743 3.702; H 0.313 0.681 4.662; H -0.015 1.697 3.488; O 0.718 0.447 6.374; H 1.464 0.997 6.661; H -0.011 0.701 6.963"}], "run_times": ["a search by a learned potential (OrbMol-v2, with a cheap continuum), with single points by B3LYP-D4 in C-PCM water in PySCF, 3 runs (3 to 19 atoms): 18 to 191 s each on 8 vCPUs (AMD EPYC).", "relaxation of the likeliest forms by B3LYP-D4 in C-PCM water, in PySCF, 4 runs (19 to 22 atoms): 217 to 918 s each on 8 vCPUs (AMD EPYC, Intel Xeon).", "a search by a learned potential (OrbMol-v2, with a cheap continuum), with single points and forces by B3LYP-D4 in C-PCM water in PySCF, 2 runs (21 to 22 atoms): 355 to 563 s each on 8 vCPUs (AMD EPYC).", "relaxation of the likeliest forms by B3LYP-D4 in C-PCM water, in PySCF, 2 runs (3 to 5 atoms): 17 to 33 s each on 4 vCPUs (AMD EPYC).", "vibrations by B3LYP-D4 in C-PCM water, in PySCF, 2 runs (3 to 5 atoms): 5 to 11 s each on 4 vCPUs (AMD EPYC).", "def2-TZVPD single points in PySCF, in four functionals in SMD water, and in ωB97M-V also in C-PCM and a vacuum, 13 runs (3 to 22 atoms): 11 to 494 s each on 4 vCPUs (AMD EPYC, Intel Xeon).", "vibrations by B3LYP-D4 in C-PCM water, in PySCF, 7 runs (15 to 22 atoms): 123 to 535 s each on 16 vCPUs (AMD EPYC, Intel Xeon).", "a search of outer waters by a learned potential (OrbMol-v2, with a cheap continuum), 9 runs (41 to 58 atoms): 482 to 1,115 s each on 32 vCPUs (AMD EPYC, Intel Xeon).", "relaxation with outer waters by B3LYP-D4 in C-PCM water, in PySCF, 9 runs (41 to 58 atoms): 406 to 918 s each on 16 vCPUs (AMD EPYC, Intel Xeon).", "def2-TZVPD single points in PySCF, in three functionals in SMD water, 2 runs (58 atoms): 706 to 980 s each on 32 vCPUs (AMD EPYC).", "def2-TZVPD single points in PySCF, in three functionals in SMD water, 4 runs (51 to 57 atoms): 1,007 to 1,206 s each on 16 vCPUs (AMD EPYC, Intel Xeon).", "vibrations with outer waters by B3LYP-D4 in C-PCM water, in PySCF, 9 runs (41 to 57 atoms): 809 to 2,951 s each on 32 vCPUs (AMD EPYC, Intel Xeon).", "def2-TZVPD single points in PySCF, in three functionals in SMD water, 3 runs (41 atoms): 702 to 901 s each on 8 vCPUs (AMD EPYC, Intel Xeon)."]}